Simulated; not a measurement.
{"material": "amorphous SiO₂/largely crystalline HfO₂ with an oxide layer of 75% Ac and 25% Lu", "family": "dipole layers between amorphous silica and largely crystalline hafnia", "design": {"dopant": "Ac", "codopant": "Lu", "share": 25}, "added_cations_1e14_per_cm2": {"Ac": 5.44, "Lu": 1.81}, "method": "Learned potentials made this structure. NEP89 quenched the two films, and PET-MAD relaxed them, and then, with every mass set to 25 u, melted the middle of the stack at 5000 K, held it at 3200 K for 4.5 ps, cooled it to 1400 K in 9 ps and then to 100 K, and relaxed it. r²SCAN at 500 eV (PAW, Γ point, dipole correction) then relaxed it for up to 12 steps, towards 0.12 eV/Å. Atoms tagged 0 stayed where the potentials put them, and those tagged 2 moved as one body. The undoped stacks' and crystalline oxides' values were calculated beforehand in the DFT code, with the same PAW files. A threshold shift is the vacuum step of a blank, which is the same stack with a layer of HfO₂, less this stack's.", "check_against_measurements": "This method missed its check: for six elements, differences between mean shifts were 0.32 V off, where 0.25 was allowed and predicting no change gives 0.44. That supports a large change's direction, and not its size. The other quantities are unchecked. No measured shift was compared for Ac. No measured shift was compared for Lu.", "limits": "There is no silicon channel, gate metal or fixed charge, and the layer was put at the interface by hand. The potentials have no explicit long-range electrostatics. PET-MAD's energies favour large dipoles more than r²SCAN's do, so it probably exaggerates differences between layers. The slab's free faces can set its gap. The melt's height is fixed by an assumed volume for each oxide, which the added thickness mostly repeats.", "note": "This is one small glass. Its step scatters from glass to glass by 0.6 to 1.2 V, depending on the layer, so only the mean of many is a prediction. A state's shares are as the DFT code divides it among the atoms, and another division would give other shares.", "zero_of_the_shifts": "The blank only adds HfO₂ to HfO₂, which should shift nothing, yet its vacuum step lies 0.26 ± 0.05 V from that of the stack with no layer, for an unknown cause. So the zero of these shifts is unsure by about that much, and those from the blank were mostly more negative than the measured ones.", "threshold_shift_of_all_cells_V": {"mean": -0.499, "standard_error": 0.071, "cells": 128, "mean_from_the_stack_with_no_layer": -0.234}, "r2SCAN": {"vacuum_step_hafnia_less_silica_eV": -0.531, "slab_gap_eV": 4.063, "highest_filled_state_shares": {"O": 0.88, "Si": 0.0, "Hf": 0.04, "Ac": 0.01, "Lu": 0.07}, "lowest_empty_state_shares": {"O": 0.4, "Si": 0.0, "Hf": 0.59, "Ac": 0.01, "Lu": 0.0}, "threshold_shift_V": -0.475, "largest_force_left_eV_per_angstrom": 0.062, "dopants": {"Ac": {"effective_coordination_number": 5.98, "oxygen_bond_angstrom": 2.55, "share_of_its_oxygens_on_Si": 0.44, "share_of_its_oxygens_on_Hf": 0.72}, "Lu": {"effective_coordination_number": 5.15, "oxygen_bond_angstrom": 2.193, "share_of_its_oxygens_on_Si": 0.5, "share_of_its_oxygens_on_Hf": 0.42}}, "Si_O_Si_bridges": 40, "oxygens_on_one_Si": 16, "O_O_bonds": 0}, "structure_from_the_learned_potentials": {"cell_angstrom": [10.5, 10.5, 29.0], "elements": "O Si O Si O O O O O O Si O Si O O O O Si O Si O O O Si O O Si O O O O Si Si Si O O Si O Si O O O O O O O Si Si Si O Si O Si Si O Si O O O O Si O Si Si O O O O O O Si O O Hf O O Hf Hf Hf Hf O Hf O O Hf O Hf Hf Hf Hf O Hf O O O Hf O O Hf Hf O O O O O O O O O O O Hf Hf O O O O O Hf O Hf Hf O Hf Hf O O O Hf O O O O O O O Hf O O O O O O O Ac O Ac Ac O O Lu O O Ac O Ac O O O O Ac Lu O O", "tags": "01110011101001001010010001100110000011100011000111010000011110111111101121121222211212222111122112211222212212121121222121121112222112111112121111111111111111111111", "positions_angstrom": [[3.092, 1.121, 7.4], [0.897, 9.231, 10.423], [5.217, 6.218, 9.68], [5.955, 7.522, 10.388], [2.183, 6.984, 5.609], [3.866, 6.94, 7.65], [1.994, 2.082, 9.551], [10.199, 8.378, 9.614], [3.293, 9.063, 13.209], [9.058, 6.115, 8.318], [3.364, 8.091, 11.886], [5.565, 9.463, 7.242], [1.804, 0.98, 8.366], [0.236, 5.992, 10.376], [3.583, 2.873, 5.586], [0.832, 9.074, 6.248], [0.184, 3.862, 9.008], [8.568, 6.41, 6.808], [1.652, 10.156, 9.322], [7.041, 9.083, 7.804], [3.903, 4.361, 7.883], [8.631, 10.276, 17.64], [1.005, 6.893, 7.921], [4.42, 4.039, 6.369], [9.868, 6.897, 5.918], [6.927, 7.022, 11.63], [8.649, 1.71, 14.112], [9.535, 0.22, 5.24], [8.294, 2.97, 7.869], [10.161, 1.847, 14.632], [4.762, 8.408, 11.084], [8.001, 0.454, 5.772], [0.483, 0.132, 5.974], [3.167, 1.306, 5.795], [6.786, 10.088, 5.034], [8.024, 4.979, 6.185], [5.29, 2.678, 12.036], [7.096, 5.502, 14.087], [8.149, 2.417, 11.134], [7.524, 7.674, 7.05], [7.779, 2.079, 5.594], [0.487, 0.898, 7.421], [6.786, 8.532, 9.36], [8.268, 7.764, 13.841], [7.997, 10.326, 7.301], [5.934, 3.531, 6.576], [3.774, 6.914, 6.005], [9.193, 3.194, 9.184], [2.358, 2.302, 11.119], [2.104, 8.177, 10.866], [7.532, 3.424, 6.517], [5.603, 7.606, 13.821], [3.947, 5.738, 8.756], [5.308, 9.598, 5.645], [4.627, 8.132, 5.294], [0.841, 7.464, 6.397], [4.285, 0.281, 5.228], [0.247, 9.613, 11.82], [6.59, 1.975, 11.293], [0.966, 1.847, 16.973], [0.1, 2.288, 18.31], [4.343, 5.45, 5.541], [10.32, 6.877, 9.048], [6.993, 6.934, 13.292], [9.106, 1.724, 9.976], [1.552, 3.805, 11.322], [3.976, 2.411, 11.151], [2.607, 5.407, 9.624], [8.903, 2.271, 12.553], [1.712, 0.873, 5.163], [1.201, 4.72, 10.004], [8.342, 3.905, 10.43], [3.727, 3.281, 21.959], [5.932, 3.868, 14.448], [10.409, 0.998, 19.29], [8.928, 8.528, 23.914], [3.792, 6.859, 14.478], [10.225, 3.276, 23.542], [2.313, 8.529, 22.441], [4.977, 3.277, 23.543], [6.448, 10.277, 22.151], [4.914, 9.218, 17.317], [3.441, 10.254, 18.543], [8.977, 6.776, 21.956], [6.472, 6.822, 19.661], [8.928, 1.53, 23.913], [10.224, 6.776, 23.541], [10.226, 10.276, 23.542], [7.562, 1.527, 22.438], [1.918, 3.656, 16.637], [2.362, 5.105, 20.39], [3.122, 3.305, 19.744], [5.194, 2.04, 13.57], [8.977, 10.276, 21.956], [3.679, 8.53, 23.917], [5.028, 5.443, 17.204], [9.52, 7.253, 16.954], [3.678, 5.034, 23.918], [2.312, 5.03, 22.442], [3.24, 6.868, 19.771], [6.438, 9.177, 16.066], [0.869, 5.027, 23.964], [3.678, 1.53, 23.916], [8.928, 5.029, 23.914], [1.2, 6.779, 22.153], [6.325, 4.063, 16.58], [8.978, 3.277, 21.955], [6.121, 8.526, 23.962], [7.679, 1.338, 20.314], [6.45, 3.276, 22.153], [2.535, 1.4, 20.293], [4.976, 10.276, 23.543], [1.423, 10.033, 19.196], [1.778, 6.874, 18.423], [6.12, 1.527, 23.964], [7.671, 5.255, 20.246], [1.199, 3.277, 22.154], [1.199, 10.279, 22.154], [7.563, 5.027, 22.438], [4.894, 2.266, 19.634], [2.312, 1.528, 22.442], [0.956, 7.533, 16.639], [0.113, 8.929, 15.017], [7.562, 8.528, 22.438], [4.604, 0.342, 19.988], [1.239, 3.354, 18.846], [4.836, 5.439, 19.343], [3.727, 10.278, 21.958], [4.976, 6.776, 23.542], [6.448, 6.777, 22.151], [3.728, 6.78, 21.958], [3.588, 3.946, 17.732], [6.032, 10.281, 18.739], [0.87, 8.527, 23.966], [10.271, 8.885, 19.671], [9.269, 3.142, 17.964], [8.566, 10.165, 19.534], [0.744, 5.187, 16.576], [4.276, 7.283, 16.582], [0.87, 1.526, 23.966], [10.174, 5.116, 13.844], [6.12, 5.026, 23.964], [4.832, 8.021, 19.275], [2.349, 8.58, 20.387], [1.71, 0.276, 14.871], [7.655, 8.368, 20.23], [10.114, 6.553, 19.78], [8.92, 4.985, 15.887], [2.156, 3.04, 14.807], [3.985, 10.198, 15.796], [8.588, 9.157, 15.9], [1.893, 7.065, 14.932], [1.316, 9.397, 17.331], [5.597, 10.1, 14.022], [3.281, 6.599, 12.542], [7.098, 3.164, 19.055], [4.353, 5.052, 15.163], [8.02, 0.256, 14.293], [1.773, 1.552, 12.385], [6.774, 6.41, 17.788], [0.093, 7.458, 13.057], [0.643, 3.312, 13.364], [5.579, 4.191, 12.452], [7.7, 2.865, 14.752]]}, "structure_after_r2SCAN": {"cell_angstrom": [10.5, 10.5, 29.0], "elements": "O Si O Si O O O O O O Si O Si O O O O Si O Si O O O Si O O Si O O O O Si Si Si O O Si O Si O O O O O O O Si Si Si O Si O Si Si O Si O O O O Si O Si Si O O O O O O Si O O Hf O O Hf Hf Hf Hf O Hf O O Hf O Hf Hf Hf Hf O Hf O O O Hf O O Hf Hf O O O O O O O O O O O Hf Hf O O O O O Hf O Hf Hf O Hf Hf O O O Hf O O O O O O O Hf O O O O O O O Ac O Ac Ac O O Lu O O Ac O Ac O O O O Ac Lu O O", "tags": "01110011101001001010010001100110000011100011000111010000011110111111101121121222211212222111122112211222212212121121222121121112222112111112121111111111111111111111", "positions_angstrom": [[3.092, 1.121, 7.4], [0.871, 9.278, 10.328], [5.256, 6.195, 9.624], [5.949, 7.53, 10.324], [2.183, 6.984, 5.609], [3.866, 6.94, 7.65], [1.925, 2.072, 9.544], [10.16, 8.42, 9.526], [3.298, 9.069, 13.058], [9.058, 6.115, 8.318], [3.336, 8.1, 11.74], [5.565, 9.463, 7.242], [1.804, 0.98, 8.366], [0.221, 6.023, 10.348], [3.583, 2.873, 5.586], [0.832, 9.074, 6.248], [0.187, 3.907, 8.946], [8.568, 6.41, 6.808], [1.713, 10.11, 9.222], [7.041, 9.083, 7.804], [3.903, 4.361, 7.883], [8.649, 10.562, 17.426], [1.005, 6.893, 7.921], [4.42, 4.039, 6.369], [9.868, 6.897, 5.918], [6.938, 7.089, 11.552], [8.582, 1.889, 14.087], [9.535, 0.22, 5.24], [8.294, 2.97, 7.869], [10.077, 2.087, 14.635], [4.71, 8.425, 10.899], [8.001, 0.454, 5.772], [0.483, 0.132, 5.974], [3.167, 1.306, 5.795], [6.786, 10.088, 5.034], [8.024, 4.979, 6.185], [5.261, 2.804, 11.92], [7.018, 5.599, 13.962], [8.123, 2.513, 11.102], [7.524, 7.674, 7.05], [7.779, 2.079, 5.594], [0.487, 0.898, 7.421], [6.809, 8.553, 9.34], [8.243, 7.833, 13.812], [7.997, 10.326, 7.301], [5.934, 3.531, 6.576], [3.774, 6.914, 6.005], [9.203, 3.242, 9.167], [2.344, 2.356, 11.093], [2.026, 8.176, 10.784], [7.532, 3.424, 6.517], [5.594, 7.75, 13.685], [3.947, 5.738, 8.756], [5.308, 9.598, 5.645], [4.627, 8.132, 5.294], [0.841, 7.464, 6.397], [4.285, 0.281, 5.228], [0.218, 9.754, 11.674], [6.57, 2.038, 11.227], [1.018, 2.115, 16.909], [0.069, 2.619, 18.167], [4.343, 5.45, 5.541], [10.304, 6.906, 9.031], [6.968, 7.039, 13.213], [9.113, 1.794, 9.981], [1.526, 3.849, 11.258], [3.959, 2.51, 11.014], [2.6, 5.443, 9.602], [8.872, 2.433, 12.52], [1.712, 0.873, 5.163], [1.188, 4.766, 9.959], [8.328, 3.987, 10.366], [3.721, 3.655, 21.733], [5.825, 4.008, 14.336], [10.363, 1.349, 19.156], [8.921, 8.901, 23.687], [3.735, 7.09, 14.32], [10.218, 3.65, 23.316], [2.307, 8.903, 22.215], [4.97, 3.651, 23.317], [6.442, 10.651, 21.925], [4.871, 9.519, 17.107], [3.42, 10.604, 18.321], [8.97, 7.15, 21.73], [6.474, 7.16, 19.408], [8.921, 1.903, 23.687], [10.218, 7.15, 23.315], [10.219, 10.65, 23.316], [7.555, 1.9, 22.212], [1.842, 3.99, 16.487], [2.357, 5.473, 20.18], [3.08, 3.664, 19.537], [5.096, 2.201, 13.45], [8.97, 10.649, 21.73], [3.672, 8.903, 23.691], [4.978, 5.731, 17.01], [9.489, 7.529, 16.959], [3.672, 5.407, 23.692], [2.306, 5.404, 22.216], [3.239, 7.231, 19.554], [6.396, 9.382, 15.885], [0.862, 5.401, 23.738], [3.672, 1.904, 23.69], [8.922, 5.402, 23.688], [1.193, 7.152, 21.927], [6.238, 4.292, 16.442], [8.972, 3.651, 21.729], [6.115, 8.9, 23.736], [7.63, 1.664, 20.111], [6.443, 3.65, 21.927], [2.499, 1.755, 20.073], [4.969, 10.65, 23.317], [1.407, 10.393, 18.973], [1.791, 7.217, 18.222], [6.114, 1.9, 23.738], [7.667, 5.622, 20.043], [1.192, 3.651, 21.928], [1.193, 10.653, 21.927], [7.556, 5.4, 22.212], [4.844, 2.625, 19.385], [2.305, 1.902, 22.216], [0.904, 7.797, 16.447], [0.051, 9.078, 14.912], [7.555, 8.901, 22.212], [4.596, 0.701, 19.74], [1.159, 3.733, 18.7], [4.844, 5.778, 19.147], [3.721, 10.652, 21.732], [4.969, 7.15, 23.316], [6.442, 7.15, 21.925], [3.721, 7.154, 21.732], [3.504, 4.302, 17.555], [5.996, 10.634, 18.489], [0.864, 8.901, 23.74], [10.272, 9.258, 19.484], [9.243, 3.439, 17.736], [8.565, 10.505, 19.32], [0.662, 5.509, 16.429], [4.217, 7.558, 16.392], [0.864, 1.9, 23.74], [10.095, 5.264, 13.712], [6.114, 5.4, 23.738], [4.838, 8.356, 19.038], [2.352, 8.951, 20.161], [1.644, 0.528, 14.877], [7.634, 8.724, 20.001], [10.097, 6.894, 19.524], [8.793, 5.264, 15.777], [2.073, 3.32, 14.686], [3.972, 10.452, 15.563], [8.527, 9.326, 15.769], [1.841, 7.238, 14.762], [1.324, 9.684, 17.129], [5.576, 10.256, 13.787], [3.29, 6.616, 12.394], [7.05, 3.516, 18.873], [4.304, 5.279, 15.006], [8.006, 0.405, 14.174], [1.798, 1.638, 12.385], [6.758, 6.679, 17.546], [0.084, 7.586, 12.943], [0.54, 3.471, 13.271], [5.58, 4.313, 12.287], [7.576, 3.006, 14.679]]}, "run_times": ["melt and quench of 2 cells with the learned potential PET-MAD, 64 runs (164 atoms): 3,224 to 7,169 s each on 4 vCPUs (AMD EPYC, Intel Xeon).", "r²SCAN relaxation, 128 runs (164 atoms): 343 to 2,541 s each on 16 vCPUs (AMD EPYC, Intel Xeon).", "HSE06 single point, 4 runs (164 atoms): 760 to 2,092 s each on 16 vCPUs (AMD EPYC, Intel Xeon)."]}